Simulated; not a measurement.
{"series": "Cl between two crystals of Mo(110)", "what_changes": "its amount", "about": "These values are gathered from the members' own records, and the series may have further members that aren't given here. A pair of members is compared in the methods that have both. The methods disagree on it if two put it in opposite orders, each by more than any stated margin, and it's otherwise too close to tell if one is within that margin. Signs are counted likewise. A percentage is null where the mean size is within the margin. Agreement between methods doesn't show that they're right.", "quantities": [{"quantity": "the specific resistance at 300 K, in fΩ m²", "methods_and_checks": ["Landauer transmission at zero bias between perfect leads, by plane-wave DFT, with every method on one structure. The value is 1/G − (1/G₁ + 1/G₂)/2, where G₁ and G₂ are the ballistic conductances of the two leads alone. A join with foreign atoms is in the lowest form that was found with the conductors' faces free to rearrange, and not as a process would leave it. Leads of one conductor are aligned or twinned, so their clean join has no ordinary grain boundary and little or no resistance, whereas two conductors' has its own. Its values can differ twofold between nearly tied forms, or between repeats. This method missed its lab check. On sharp joins of 27 pairs of elemental metals, the main method differed from the resistances measured in cold, mostly sputtered multilayers by a factor of 1.8 on average, with 16 too high, and several off by over threefold. A magnet counted by a quarter of the sum of its two spins' resistances. Without the 4 pairs that mix most in those samples the mean factor was 1.6. Where two pairs' measurements differ by over 75%, it ordered them rightly 83% of the time. Through a layer of h-BN it was many orders of magnitude under the one measurement, whose transferred sheet may not have been in clean contact. We found no usable measurement for a conducting liner, a residue or a compound's join."], "members": [{"member": "about 3 Cl atoms per nm²", "note": "It has 3.6 per nm². From the bottom up, the repeat's layers of atoms around the Cl are 8 Mo / 8 Mo / 6 Mo + 2 Cl / 8 Mo, with 2.2, 2.2 and 2.3 Å between their mean heights. The plane there that the fewest bonds between the leads' atoms cross has 72% as many as in the lower crystal, counting a bond as fading from 2.81 to 3.14 Å. Other forms, in r²SCAN: 0.613 (0.02 J/m² higher) and 0.445 (0.05 J/m² higher).", "r²SCAN": 0.645, "PBEsol": 0.606, "LAK": 0.696}, {"member": "about 7.5 Cl atoms per nm²", "note": "It has 7.1 per nm². From the bottom up, the repeat's layers of atoms around the Cl are 8 Mo / 8 Mo / 4 Cl + 4 Mo (over 0.9 Å) / 8 Mo / 8 Mo, with 2.2, 2.4, 2.4 and 2.2 Å between their mean heights. The plane there that the fewest bonds between the leads' atoms cross has 41% as many as in the lower crystal, counting a bond as fading from 2.81 to 3.14 Å. Other forms, in r²SCAN: 1.2 (0.01 J/m² higher) and 1.25 (0.09 J/m² higher).", "r²SCAN": 1.2, "PBEsol": 1.11, "LAK": 1.31}, {"member": "about 12 Cl atoms per nm²", "note": "It has 12.5 per nm². From the bottom up, the repeat's layers of atoms around the Cl are 8 Mo / 8 Mo / 3 Cl / 4 Cl / 8 Mo / 8 Mo, with 2.2, 1.9, 3.0, 2.0 and 2.2 Å between their mean heights. One plane there is crossed by no bond of under 3.14 Å between the leads' atoms. In r²SCAN, PBEsol and LAK: under 1% of the channels pass, so this is tunnelling, for which the method gives only trends and orders of magnitude. Other forms, in r²SCAN: 313 (0.01 J/m² higher) and 280 (0.01 J/m² higher).", "r²SCAN": 196.0, "PBEsol": 149.0, "LAK": 202.0}], "agreement": {"margin": 0.02, "all methods": {"on_each_member's_sign": {"agree": 3, "disagree": 0}, "on_each_pair's_order": {"agree": 3, "disagree": 0}}, "PBEsol against r²SCAN": {"on_each_member's_sign": {"agree": 3, "disagree": 0}, "on_each_pair's_order": {"agree": 3, "disagree": 0}, "mean_difference": -15.7, "mean_absolute_difference_as_percent_of_the_mean_size": 23.8, "mean_absolute_difference_in_changes_between_members_as_percent_of_their_mean_size": 24.0}, "LAK against r²SCAN": {"on_each_member's_sign": {"agree": 3, "disagree": 0}, "on_each_pair's_order": {"agree": 3, "disagree": 0}, "mean_difference": 2.05, "mean_absolute_difference_as_percent_of_the_mean_size": 3.1, "mean_absolute_difference_in_changes_between_members_as_percent_of_their_mean_size": 3.0}}}, {"quantity": "the least work of separation that was found, with the foreign atoms free to take either face, in J/m²", "methods_and_checks": ["Plane-wave DFT, at 0 K, with the other methods as single points. A join with foreign atoms is in the lowest form that was found with the conductors' faces free to rearrange, and not as a process would leave it. Leads of one conductor are aligned or twinned, so their clean join has no ordinary grain boundary and little or no resistance, whereas two conductors' has its own. Its values can differ twofold between nearly tied forms, or between repeats. The work of separation is the least that was found for a cut at the join, with the foreign atoms free to take any place on either face, so a fast crack may need more. The leads' atoms only relax after each such move, though that can rebuild a face. None comes from or goes to the bulk on parting, so the faces keep any vacancies of the join. Works of adhesion missed our lab check, on 12 similar pairs, nearly all with Cu. Clean cells at 0 K differed from the measurements, most of which were made hot, by 99% of their size on average (10 too high)."], "members": [{"member": "about 3 Cl atoms per nm²", "note": "It has 3.6 per nm². From the bottom up, the repeat's layers of atoms around the Cl are 8 Mo / 8 Mo / 6 Mo + 2 Cl / 8 Mo, with 2.2, 2.2 and 2.3 Å between their mean heights. The plane there that the fewest bonds between the leads' atoms cross has 72% as many as in the lower crystal, counting a bond as fading from 2.81 to 3.14 Å.", "r²SCAN": 3.19, "PBEsol": 3.64, "RPBE": 2.52}, {"member": "about 7.5 Cl atoms per nm²", "note": "It has 7.1 per nm². From the bottom up, the repeat's layers of atoms around the Cl are 8 Mo / 8 Mo / 4 Cl + 4 Mo (over 0.9 Å) / 8 Mo / 8 Mo, with 2.2, 2.4, 2.4 and 2.2 Å between their mean heights. The plane there that the fewest bonds between the leads' atoms cross has 41% as many as in the lower crystal, counting a bond as fading from 2.81 to 3.14 Å.", "r²SCAN": 1.37, "PBEsol": 1.81, "RPBE": 0.74}, {"member": "about 12 Cl atoms per nm²", "note": "It has 12.5 per nm². From the bottom up, the repeat's layers of atoms around the Cl are 8 Mo / 8 Mo / 3 Cl / 4 Cl / 8 Mo / 8 Mo, with 2.2, 1.9, 3.0, 2.0 and 2.2 Å between their mean heights. One plane there is crossed by no bond of under 3.14 Å between the leads' atoms. A small or negative work, as in r²SCAN, PBEsol and RPBE, is unsure, since these methods have no long-range dispersion and only r²SCAN relaxed the gap. A negative one can mean that the rearranged halves lie lower, or that the faces repel at that gap in that method.", "r²SCAN": 0.04, "PBEsol": 0.01, "RPBE": -0.04}], "agreement": {"margin": 0.05, "all methods": {"on_each_member's_sign": {"agree": 2, "disagree": 0, "too_close_to_tell": 1}, "on_each_pair's_order": {"agree": 3, "disagree": 0}}, "PBEsol against r²SCAN": {"on_each_member's_sign": {"agree": 2, "disagree": 0, "too_close_to_tell": 1}, "on_each_pair's_order": {"agree": 3, "disagree": 0}, "mean_difference": 0.287, "mean_absolute_difference_as_percent_of_the_mean_size": 20.0, "mean_absolute_difference_in_changes_between_members_as_percent_of_their_mean_size": 15.2}, "RPBE against r²SCAN": {"on_each_member's_sign": {"agree": 2, "disagree": 0, "too_close_to_tell": 1}, "on_each_pair's_order": {"agree": 3, "disagree": 0}, "mean_difference": -0.46, "mean_absolute_difference_as_percent_of_the_mean_size": 30.0, "mean_absolute_difference_in_changes_between_members_as_percent_of_their_mean_size": 18.7}}}]}